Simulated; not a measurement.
{"formula": "Ba3RuO6", "space_group": "C2/m", "property": "effective masses", "method": {"name": "HSE06 without spin–orbit coupling or phonons, as the bare bands' conductivity masses, averaged over each edge's carriers at 300 K", "program": "dft"}, "notes": ["The masses are averaged over any magnetic domains, with the moments held in their order, which a real crystal may have lost at 300 K.", "Holes at 300 K, from the DFT code's levels in HSE06, without spin–orbit coupling, which isn't set up here for magnets. The sums are on a k-mesh of 576 points, which is filled where there are carriers. HSE06's levels were found at 206 distinct points, and give a gap of 1.19 eV.", "The remaining notes are on the crystal's structure and ground state.", "Without a U, r²SCAN can turn an insulating oxide or halide with moments into a metal.", "r²SCAN can give a metal moments that are too large, or that the real one lacks, and can choose the wrong order."], "caution": "Some of these results are doubtful; see the notes after them.", "structure": {"cell": {"a": 10.41, "b": 6.051, "c": 6.327, "beta": 123.18}, "sites": [["Ba", "2a", 0, 0, 0], ["Ba", "4i", 0.2393, 0, 0.7227], ["Ru", "2d", 0, 0.5, 0.5], ["O", "4i", 0.2955, 0, 0.2083], ["O", "8j", 0.0558, 0.2745, 0.3479]], "relaxed_in": "r²SCAN", "starting_structure": "a calculated one from the Alexandria database"}, "values": {"electron_mass_mₑ": 3.8, "electron_mass_in_the_lightest_direction_mₑ": 1.7, "electron_mass_in_the_heaviest_direction_mₑ": 14, "electron_density_of_states_mass_mₑ": 5.6, "effective_density_of_conduction_states_at_300_K_per_cm3": 3.3e+20, "hole_mass_mₑ": 6.1, "hole_mass_in_the_lightest_direction_mₑ": 3.8, "hole_mass_in_the_heaviest_direction_mₑ": 14, "hole_density_of_states_mass_mₑ": 7.0, "effective_density_of_valence_states_at_300_K_per_cm3": 4.6e+20}, "ground_state": {"method": "r²SCAN", "program": "dft", "energy_above_hull_meV_per_atom": 58, "magnetic_order": "antiferromagnetic", "kind_of_order_is_decided_in_this_method": false}, "notes_on_the_results": {"notes": ["Electrons at 300 K, from the DFT code's levels in HSE06, without spin–orbit coupling, which isn't set up here for magnets. The sums are on a k-mesh of 864 points, which is filled where there are carriers. HSE06's levels were found at 231 distinct points, and give a gap of 1.19 eV.", "Over all their valleys, the conductivity mass is 1.72 mₑ along b, 6.88 at 15° from a and 13.9 at 15° from the normal to the ab plane, with a harmonic mean of 3.76. The density-of-states mass is 5.62 mₑ, and so the complexity factor is 1.8, which is that mass over the conductivity mass's harmonic mean in all three directions, both unrounded, to the power 3/2. Among the calculated states within 0.1 eV of the edge, the next band of its spin lies at least 0.65 eV higher at the same wavevector.", "The magnetic cell is twice as large as the crystal's primitive cell. That folds the bands, so the next band can be the same one, brought from another wavevector.", "Over all their valleys, the conductivity mass is 3.79 mₑ at 10° from a, 6.34 along b and 14.1 at 10° from the normal to the ab plane, with a harmonic mean of 6.09. The density-of-states mass is 6.97 mₑ, and so the complexity factor is 1.2, which is that mass over the conductivity mass's harmonic mean in all three directions, both unrounded, to the power 3/2. Among the calculated states within 0.1 eV of the edge and the valleys within 0.2 eV, the next band of its spin lies at least 0.04 eV lower at the same wavevector.", "HSE06 can misplace one valley against another by 0.1 eV. The assured values, the least that are left with any one moved that far, though none beyond 0.2 eV is moved towards the edge, are 6.44 mₑ for the density-of-states mass and 1.1 for the complexity factor. With such a move either way, of the farther valleys too, or with none, the conductivity mass is estimated at 3.44 to 3.79 mₑ in whichever direction is then lightest, and 12.8 to 48.5 in the heaviest.", "HSE06 can hold up moments and open a false gap in a compound of a 4d or 5d metal that is really a metal, as many ruthenates and molybdates are.", "Real carriers in bands so narrow often hop as small polarons, which are left out.", "The remaining notes are on the crystal's structure and ground state.", "The magnetic order is undecided, since the lowest states are too close to rank with confidence.", "The ground state leaves out spin–orbit coupling, which is strong on Ru, and can change or remove the moments, and with them the order and any gap."], "on_the_method": {"known_error": "We have no test on magnets or on bands so narrow, and in our tests on 15 crystals without moments and with gaps over 1 eV, HSE06's electron masses were typically 10% from the measured ones, while holes' are less sure."}}, "run_times": {"this_property": ["HSE06 single point with band energies, 60 runs (20 atoms, 50 k-points, spin-polarised): from 9.0 min (bands at 7 k-points) to 40 min (bands at 6 k-points) on 16 vCPUs, summing to 16 h."]}}